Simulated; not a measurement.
{"step": "Rh(EtCp)(cod)* → Rh(cyclo[CCH2CH2CHCHCH2CH2CH])(EtCp)* + H*", "covered_by": "CO*, 13 in the cell, or 7.3 a nm²", "abbreviations": {"EtCp": "ethylcyclopentadienyl, C7H9", "cod": "1,5-cyclooctadiene, C8H12"}, "face": "Rh(211)", "about": "Part of a network of reactions for the thermal atomic layer deposition of Rh on itself. The slab was cut from the crystal at rev-vdW-DF2's lattice (a = 3.811 Å), and is 8.4 Å thick, with its lowest 50% of atoms held. It has (111) terraces three atoms wide, between (100) steps. In rev-vdW-DF2's tests of this slab with Cl, CO and an adatom, a finer k-mesh than the energies' moved an energy of adsorption by up to 0.02 eV (1.3%), a wider cell (where the site was the same) by 0.006 eV (0.4%), and more held layers by 0.03 eV (1.7%), where the percentages are of those energies' mean size. The clean slab has no moment in rev-vdW-DF2, but r²SCAN+rVV10 has a magnetic state that is 2 meV an atom lower, which isn't used.", "method": "Plane-wave PAW DFT in our DFT code. rev-vdW-DF2 made the structures and vibrations, from starts that learned potentials proposed, and r²SCAN+rVV10, optB88-vdW and RPBE are single points on those structures. optB88-vdW is close kin to rev-vdW-DF2, so their agreement shows little. RPBE has no dispersion, so it binds large fragments too weakly, to the slab and to each other. A star marks what is adsorbed. Energies are electronic, with no zero-point energy unless they say so. PET-MAD ran with D3 dispersion. The slab is Rh120, with its lowest 60 atoms held, in a cell of 1.78 nm² by 27.5 Å, with a dipole correction. Its k-mesh is 2×2 shifted for structures and 2×2 shifted for energies, which are extrapolated from a Gaussian smearing of 0.2 eV. Each energy had a search for lower electronic states. rev-vdW-DF2's also tested for a magnet, and the other methods have spin only where it found one. In a bond or a structure the slab's atoms are marked (s) and the layer's (l), and z is from the slab's highest atom under the layer alone. Atoms count as bonded within 1.22 times the sum of their covalent radii plus 0.1 Å, and hollows of different stacking aren't told apart. Wavenumbers are with the slab held still, so by the reduced mass the stretch of a bond to one of its atoms is too low, by up to about half where that atom is much the lighter. The layer is held still too, so the stretch of a heavy atom's bond to one of its light atoms can be several times too low. The layer's copies are spectators, and whatever the equation names is added to them. Every structure has that same count, which stay whole on the slab but are arranged anew, and its energy is taken against the layer alone, as its own search arranged it, which needn't be the lowest way. What is added can squeeze the spectators into the rest of a small cell, which can cost more than on a wide face at this coverage. Only a metal atom that is added, bare or in a complex, may bond to spectators, and not if one of its ligands is their like. Any other bond to one counts as another species, and so as another step. Whether such a layer would form, or last at a process's temperature, isn't tested here. Each reactant and product is at its lowest found, in a cell of its own with the whole layer. But Rh(EtCp)(cod)* was sought by landing the free molecule, so a lower form may lie behind a barrier. A path may pass through such a form, and the values still count from the given one.", "the_layer_alone_in_rev-vdW-DF2": {"copies_by_their_bonds": {"C to 2 Rh": 9, "C to 3 Rh": 4}}, "search": "The learned potential PET-MAD began 18 scans and 40 guesses with the bonds half made, tried tops in 96 further arrangements of the spectators, and refined the lowest. DFT tried 3 of its lowest paths, and a lower one may exist. Moves between sites, of the spectators too, are taken to be faster than the step.", "known_errors": ["Against 15 barriers of small molecules on Ru, Rh, Ir and NiAl, derived from measurements (three are those of functionals that match molecular beams, one of them RPBE), the mean absolute error was 0.41 eV (46% of the mean size) in rev-vdW-DF2, 0.50 (55%) in r²SCAN+rVV10, 0.35 (39%) in optB88-vdW and 0.16 (18%) in RPBE. On average rev-vdW-DF2 put the 7 from the gas 0.56 eV (77%) too low, the 5 splittings on the surface 0.29 eV (31%) too low and the 3 recombinations 0.28 eV (22%) too high. In rev-vdW-DF2, 29 differences between them of over 0.2 eV (0.87 on average) were 58% off, and 86% had the right sign. So rev-vdW-DF2 missed our pass mark (0.2 eV and 25%, with differences under 50% off and 85% right in sign). RPBE met it. Trends between faces are barely tested. No measured case had a halogen, a precursor or a large ligand, or was on Mo or a silicide.", "In all 26 whole reactions that were checked against tabulated enthalpies (of metal halides, carbonyls and RuO₄), all four methods put the way from the gaseous precursor to the film too far uphill, by a mean 1.6 to 1.9 eV a molecule (47% to 57% of the mean size). Their spread doesn't show this error, and how it's shared among the steps is unknown.", "That check is of clean faces. Among spectators only two values were checked, water's binding among O on Ru and CO's barrier to burning among O on Rh (with 0.44 of a layer, against the measured 0.5), and the mean absolute error was 0.18 eV (20% of the mean size) in rev-vdW-DF2, 0.33 (37%) in r²SCAN+rVV10, 0.18 (21%) in optB88-vdW and 0.27 (30%) in RPBE. These are too few for a pass.", "A lower arrangement may exist. A fragment that is no step's reactant has seldom had such a start.", "Of 161 random states and tops on covered faces, a search twice as long from another seed found one lower by over 0.1 eV for 29 (18%), by 1.12 eV at most, and only a higher one for 25. It found one for 1 of the 2 that had none.", "In 14 random cases with no spin in the narrower cells, VASP's r²SCAN+rVV10 gave the saddles' heights over their two ends within 0.008 eV of this program's on average (1.0% of their mean size), and 0.04 eV at worst."], "outcome": "The top is a saddle that was converged on DFT's forces, with a negative curvature along its mode. DFT relaxations from its two sides gave the structures before and after it. Those could stop at 0.05 eV/Å, so either may be a shelf and no true minimum.", "top_above_the_reactants_eV": {"covered": {"rev-vdW-DF2": 0.4, "r²SCAN+rVV10": 0.54, "optB88-vdW": 0.39, "RPBE": 0.22, "range": "0.32 eV, 83% of their mean size (0.15 eV without RPBE)"}, "clean": {"rev-vdW-DF2": 0.47, "r²SCAN+rVV10": 0.46, "optB88-vdW": 0.55, "RPBE": 0.61}}, "top_above_the_free_molecule_eV": {"covered": {"rev-vdW-DF2": -1.65, "r²SCAN+rVV10": -2.19, "optB88-vdW": -1.7, "RPBE": 2.66, "range": "4.85 eV, 237% of their mean size (0.54 eV without RPBE)", "signs": "differ, but only by RPBE's"}, "clean": {"rev-vdW-DF2": -2.77, "r²SCAN+rVV10": -3.43, "optB88-vdW": -2.61, "RPBE": 0.92}}, "rise_of_the_top_from_the_clean_face_eV": {"rev-vdW-DF2": 1.12, "r²SCAN+rVV10": 1.24, "optB88-vdW": 0.91, "RPBE": 1.74, "range": "0.83 eV, 66% of their mean size (0.33 eV without RPBE)", "signs": "agree"}, "entrance": "PET-MAD pressed the molecule through the layer onto the slab and lifted it off in several ways, and DFT relaxed only the highest point of the lowest one or two, with the height of its centre held and springs that keep its bonds from stretching far, which can raise it. A point whose layer then moved by over 0.8 Å is passed over, so the easiest way in may be lower. It lay 5.0 Å from the slab, and at -0.70 eV against the free molecule in rev-vdW-DF2. So no clear barrier over the gas was seen, but the potential may hide one further in. The layer moved by up to 0.4 Å in that relaxation, so a point further in may lie higher.", "rates": {"about": "By transition-state theory, at kT/h over the highest in free energy of the top and the two sides, with no tunnelling, diffusion or count of equivalent paths. Where two fragments meet, a constant is per site, and is to be multiplied by both coverages. The adsorbate's atoms vibrate harmonically on a rigid slab, with imaginary modes and those under 50 cm⁻¹ raised to that, which understates the entropy of what is loosely bound. They leave out the layer's own vibrations and the entropy of its arrangements. The products apart have no energy here, so no rise to them is counted.", "°C": [200, 300, 400], "forward": {"rev-vdW-DF2_zero_point_change_to_the_top_eV": -0.24, "rev-vdW-DF2_prefactor_over_the_top_at_300_°C_per_s": "9.1e+12", "log10_rate_constant_per_s": {"rev-vdW-DF2": [11.1, 11.5, 11.8], "r²SCAN+rVV10": [9.6, 10.3, 10.8], "optB88-vdW": [11.2, 11.6, 11.9], "RPBE": [13.0, 13.1, 13.1], "range": [3.4, 2.8, 2.3], "range_without_RPBE": [1.6, 1.3, 1.1]}}, "from_the_gas": {"about": "Of an ideal gas that is trapped at every collision, and then either leaves or takes this step, on 15 sites a nm². It assumes a free way to where the path begins, which may be a ready hole in the layer, so the real chance may be orders of magnitude lower.", "collisions_per_site_and_s_at_10_Pa": [4600.0, 4200.0, 3900.0], "log10_chance_per_collision_if_the_way_in_is_free": {"rev-vdW-DF2": [0.0, 0.0, 0.0], "r²SCAN+rVV10": [0.0, 0.0, 0.0], "optB88-vdW": [0.0, 0.0, 0.0], "RPBE": [-33.6, -28.7, -25.3], "range": [33.6, 28.7, 25.3], "range_without_RPBE": [0.0, 0.0, 0.0]}}}, "in_rev-vdW-DF2": {"apart": {"Rh(EtCp)(cod)*": "Rh to 3 Rh; C to 1 Rh (×4)"}, "along_the_path": {"before": {"eV_against_the_top_on_the_structures_mesh": -0.25, "parting_C18–H19_Å": 1.14, "bonded": "Rh to 2 Rh; C to 1 Rh (×3); H to 1 Rh"}, "top": {"eV_against_the_top_on_the_structures_mesh": 0.0, "parting_C18–H19_Å": 1.54, "bonded": "Rh to 3 Rh; C to 1 Rh (×4); H to 1 Rh"}, "after": {"eV_against_the_top_on_the_structures_mesh": -0.43, "parting_C18–H19_Å": 2.42, "bonded": "Rh to 3 Rh; C to 1 Rh (×4); H to 3 Rh"}}, "at_the_top": {"bonds_to_the_slab_Å": {"Rh1–Rh(s)": [2.56, 3.02, 3.03], "C10–Rh(s)": [2.17], "C12–Rh(s)": [2.23], "C14–Rh(s)": [2.2], "C18–Rh(s)": [2.14], "H19–Rh(s)": [1.63]}, "own_bonds_Å": {"C2–C6": 1.54, "Rh1–C9": 2.18, "C6–C9": 1.5, "C9–C10": 1.48, "C10–C12": 1.48, "C12–C14": 1.42, "Rh1–C16": 2.25, "C9–C16": 1.44, "C14–C16": 1.46, "Rh1–C18": 2.21, "Rh1–C20": 2.15, "C18–C20": 1.43, "C20–C22": 1.51, "C22–C25": 1.54, "Rh1–C28": 2.29, "C25–C28": 1.51, "Rh1–C30": 2.19, "C28–C30": 1.4, "C30–C32": 1.5, "C18–C35": 1.52, "C32–C35": 1.54}, "bader_charge_e": 0.56, "bader_charges_e": {"Rh1": 0.39, "C2": 0.03, "C6": 0.07, "C9": -0.05, "C10": -0.11, "C12": -0.1, "C14": -0.06, "C16": -0.08, "C18": -0.23, "C20": -0.06, "C22": 0.05, "C25": 0.05, "C28": -0.07, "C30": -0.08, "C32": 0.03, "C35": 0.03}, "work_function_eV": {"the_layer_alone": 6.81, "with_it": 5.45}, "wavenumbers_cm-1": "810i 59 64 72 84 103 115 125 139 151 158 193 204 209 213 224 263 277 301 306 325 332 351 355 415 445 465 488 509 539 558 592 655 659 670 751 771 783 790 790 809 821 830 844 861 873 881 888 912 945 954 957 969 976 1007 1013 1021 1027 1040 1050 1089 1127 1150 1173 1175 1185 1193 1220 1232 1242 1269 1275 1281 1286 1312 1314 1324 1339 1357 1365 1366 1374 1401 1405 1422 1439 1444 1453 1458 1493 1762 2665 2887 2906 2924 2938 2949 2953 2954 2958 2969 2988 3002 3010 3022 3032 3056 3077 3081 3116 3126", "to_the_nearest_spectators_Å": ["H11–O(l) 2.21", "H15–O(l) 2.39", "H21–C(l) 2.49"], "structure_Å": "Rh1 0.00 0.00 1.92; C2 3.41 1.73 4.40; H3 3.44 2.49 5.19; H4 3.73 0.77 4.82; H5 4.13 2.03 3.62; C6 1.98 1.63 3.82; H7 1.70 2.61 3.41; H8 1.28 1.39 4.63; C9 1.93 0.58 2.75; C10 2.68 0.73 1.49; H11 3.30 1.63 1.35; C12 3.22 -0.60 1.17; H13 4.21 -0.74 0.71; C14 2.64 -1.56 2.06; H15 3.09 -2.53 2.29; C16 1.79 -0.83 2.99; H17 1.51 -1.27 3.94; C18 -1.76 1.21 1.34; H19 -2.29 2.30 0.40; C20 -0.95 1.90 2.29; H21 -0.27 2.66 1.88; C22 -1.36 2.16 3.73; H23 -0.53 2.70 4.22; H24 -2.21 2.87 3.73; C25 -1.69 0.88 4.50; H26 -1.42 1.01 5.56; H27 -2.78 0.69 4.49; C28 -0.98 -0.34 3.96; H29 -0.21 -0.75 4.61; C30 -1.50 -1.18 2.98; H31 -1.13 -2.21 2.93; C32 -2.80 -0.93 2.28; H33 -2.84 -1.59 1.40; H34 -3.63 -1.25 2.94; C35 -3.03 0.51 1.81; H36 -3.75 0.49 0.96; H37 -3.53 1.13 2.58; Rh(s) -0.75 -0.96 -0.84; Rh(s) 1.26 0.85 -0.15; Rh(s) 1.65 -1.78 0.11; Rh(s) -1.32 1.61 -0.71; O(l) 3.61 3.81 1.44; O(l) 5.00 -3.65 1.41; C(l) 0.80 4.85 1.37"}}, "notes": ["In RPBE the reactant lies above the free molecule at this structure, so barriers and rates from that state mean little there."], "doubts": ["Some of these results are doubtful; see the notes after them."], "notes_on_the_results": {"doubts": ["Rh(EtCp)(cod)* on the clean face has a ring that lies on the slab, and holds its Rh by only one carbon, so it's well on the way to splitting.", "In rev-vdW-DF2 1 of 5 starts of Rh(EtCp)(cod)* on the clean face didn't stay as they were. The lowest of those became Rh(cod)* + (EtCp)*, 1.08 eV below the given state, which may be short-lived."]}, "run_times": ["a search for a fragment's layers with the learned potential PET-MAD (192 atoms): 8,826 s on 16 vCPUs (AMD EPYC).", "anneals by molecular dynamics, and relaxations with a learned potential, and not DFT (146 atoms): 90 s on one shared H100.", "relaxations with a learned potential, and not DFT (146 atoms): 2 s on one shared H100.", "rev-vdW-DF2 relaxation of a slab in our DFT code, 4 runs (146 atoms): 480 to 1,630 s each on 16 vCPUs (AMD EPYC, Intel Xeon).", "rev-vdW-DF2 single point on a slab in our DFT code, with a search for lower electronic states, 4 runs (146 to 183 atoms): 110 to 958 s each on 16 vCPUs (AMD EPYC, Intel Xeon).", "a search for a fragment's poses with the learned potential PET-MAD (157 atoms): 3,440 s on 16 vCPUs (AMD EPYC).", "a search for a step's saddles with the learned potential PET-MAD, 2 runs (157 to 183 atoms): 1,781 to 4,852 s each on 16 vCPUs (Intel Xeon).", "a search for a fragment's poses among spectators with the learned potential PET-MAD (183 atoms): 2,257 s on 16 vCPUs (AMD EPYC).", "rev-vdW-DF2 search for a saddle and its ends in our DFT code, with the learned potential PET-MAD choosing the steps (183 atoms): 6,325 s on 16 vCPUs (Intel Xeon).", "r²SCAN+rVV10 single point on a slab in our DFT code, with a search for lower electronic states, 2 runs (146 to 183 atoms): 307 to 382 s each on 16 vCPUs (AMD EPYC).", "optB88-vdW single point on a slab in our DFT code, with a search for lower electronic states, 2 runs (146 to 183 atoms): 109 to 131 s each on 16 vCPUs (AMD EPYC).", "RPBE single point on a slab in our DFT code, with a search for lower electronic states, 2 runs (146 to 183 atoms): 90 to 243 s each on 16 vCPUs (AMD EPYC, Intel Xeon).", "rev-vdW-DF2 force constants of an adsorbate by finite differences in our DFT code, 7 runs (183 atoms): 1,407 to 4,593 s each on 16 vCPUs (AMD EPYC, Intel Xeon)."]}